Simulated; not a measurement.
{"formula": "TaFeRuPt", "space_group": "Pmmm", "property": "electric field gradients and quadrupole couplings", "method": {"name": "r²SCAN", "program": "dft", "known_error": "These runs use the DFT code's usual PAW data, as the ground state did."}, "notes": ["The gradients are for atoms at rest. Vzz is the tensor's principal value of largest size. A coupling is the size of eQVzz/h, for the isotope's tabulated quadrupole moment Q (Stone, IAEA, INDC(NDS)-0833, 2021).", "Spin–orbit coupling is left out, which can move the gradients at and beside Ta and Pt. In our tests it moved some heavy elements' by next to nothing, and Bi's in Bi₂Se₃ by over half.", "We haven't compared a gradient at Pt with measurement, so the known error doesn't cover it.", "The gradients are those of the magnetic state, whose order, uneven filling of the orbitals or slight distortion can give a site a gradient or an asymmetry that the structure's symmetry forbids. Where it makes a site's atoms differ, the largest is given. An NQR line leaves out the hyperfine field of that order, which would split it.", "The remaining notes are on the crystal's structure and ground state.", "r²SCAN puts the magnetic metals Cr, Fe and Co too low in energy beside many of their compounds, so one that has been made can seem unstable, most of all where that element is among its competing phases.", "r²SCAN can give a metal moments that are too large, or that the real one lacks, and can choose the wrong order."], "caution": "Some of these results are doubtful; see the notes after them.", "values": {"sites": {"Ta": {"Vzz_1e21_V_per_m2": -1.68, "asymmetry": 0.34, "isotope": "181Ta", "quadrupole_coupling_size_MHz": 129, "highest_NQR_line_MHz": 27.2}, "Fe": {"Vzz_1e21_V_per_m2": 7.0, "asymmetry": 0.45}, "Ru": {"Vzz_1e21_V_per_m2": -4.66, "asymmetry": 0.98, "isotope": "101Ru", "quadrupole_coupling_size_MHz": 51.9, "highest_NQR_line_MHz": 13.8}, "Pt": {"Vzz_1e21_V_per_m2": 11.3, "asymmetry": 0.41, "Vzz_axis": "along a"}}}, "structure": {"cell": {"a": 3.713, "b": 3.845, "c": 4.071}, "sites": [["Ta", "1a", 0, 0, 0], ["Fe", "1g", 0, 0.5, 0.5], ["Ru", "1f", 0.5, 0.5, 0], ["Pt", "1d", 0.5, 0, 0.5]], "relaxed_in": "r²SCAN", "starting_structure": "a calculated one from the Alexandria database"}, "ground_state": {"method": "r²SCAN", "program": "dft", "energy_above_hull_meV_per_atom": 40, "magnetic_order": "ferromagnetic"}, "notes_on_the_results": {"notes": ["By Löwdin's projections in the DFT code, Pt's d orbitals hold 8.89 electrons, and dxy + dx²−y² − (dxz + dyz)/2 − dz² is 0.00, with z along the axis of Vzz. These counts move charge from anions to cations, so they compare only between sites with like neighbours, and to about 0.03 electron. A positive imbalance makes Vzz more positive, but uneven p orbitals, which aren't counted, often outweigh it.", "The gradient at Pt is what is left of large parts that cancel.", "At Ta, Fe and Ru, a coarser mesh of k-points may change the gradient by up to a quarter, or by 0.04 × 10²¹ V/m² where it is small.", "Where the asymmetry is near 1, Vzz's sign and axis say little."]}, "run_times": {"this_property": ["r²SCAN single point with electric field gradients (4 atoms, 16,800 k-points, spin-polarised): 4.0 min on 16 vCPUs (Intel Xeon).", "r²SCAN single point with electric field gradients on a coarser k-mesh as a check (4 atoms, 6,720 k-points, spin-polarised): 55 s on 16 vCPUs (Intel Xeon).", "r²SCAN single point (4 atoms, 3,744 k-points, spin-polarised): 45 s on 16 vCPUs (AMD EPYC).", "Together these used 91 vCPU-minutes."]}}